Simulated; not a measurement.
{"formula": "Cs2Rb2TeSe", "space_group": "P4mm", "property": "refractive index and optical absorption", "method": {"name": "r²SCAN+rVV10 by independent particles, moved to HSE06's gap, without excitons, local fields, phonons or spin–orbit coupling", "program": "dft", "known_error": "In our tests on 54 crystals with direct gaps over 1.2 eV, it missed the refractive index measured below the gap by 3% on average, while Abbe numbers were about a quarter too high, and absorption near the edge was often only half the measured."}, "notes": ["If p, d or f levels of Te form a band edge, spin–orbit coupling mixes them, which can brighten a weak or forbidden transition, though not one that parity forbids.", "The onsets share the error of HSE06's gap. In our tests on 150 semiconductors to which it gave 1 to 4 eV, HSE06 missed the measured gap by 0.3 eV on average, and was up to about 1 eV too narrow in ionic ones.", "The remaining notes are on the crystal's structure and ground state.", "The gap in r²SCAN+rVV10 is typically 20 to 30% too narrow, by our tests.", "With spin–orbit coupling a gap in r²SCAN+rVV10 is usually too narrow, so it needn't be nearer the real one than the gap without."], "caution": "Some of these results are doubtful; see the notes after them.", "structure": {"cell": {"a": 5.93, "c": 8.464}, "sites": [["Cs", "2c", 0.5, 0, 0], ["Rb", "2c", 0.5, 0, 0.4738], ["Te", "1a", 0, 0, 0.7222], ["Se", "1b", 0.5, 0.5, 0.2498]], "relaxed_in": "r²SCAN+rVV10", "starting_structure": "a calculated one from the Open Quantum Materials Database"}, "values": {"refractive_index_at_long_wavelengths": 1.88, "electronic_permittivity": 3.53, "refractive_index_at_589_nm": 1.99, "refractive_index_at_589_nm_by_polarisation": {"across c": 1.99, "along c": 2.0}, "birefringence_at_long_wavelengths": 0.009, "birefringence_at_589_nm": 0.013, "abbe_number": null, "onset_of_direct_absorption_at_1_per_μm_eV": 3.07, "onset_above_band_gap_eV": 0.41, "onset_of_direct_absorption_at_10_per_μm_eV": 3.53, "direct_absorption_at_589_nm_per_μm": 0, "efficiency_of_an_ideal_solar_cell_0.5_μm_thick_by_direct_absorption_percent": 3.5}, "ground_state": {"method": "r²SCAN+rVV10", "program": "dft", "energy_above_hull_meV_per_atom": 42, "magnetic_order": "none"}, "notes_on_the_results": {"notes": ["Every transition is moved up by 0.56 eV, which makes the least direct gap 2.67 eV, as in HSE06. That is also its band gap, to within 0.02 eV.", "The transition across r²SCAN+rVV10's least direct gap, at Γ, is weak: its Kane energy 2|p|²/m is 0.03 eV, as a mean over polarisations (0.05 across c and 0.00 along c). That is summed over the 2 transitions within about 0.03 eV of the lowest. The first transition at that point whose mean Kane energy is 1 eV or more lies 0.40 eV higher.", "Direct absorption that is under 1 per μm, but can still matter in a thick piece, begins at the least direct gap of 2.67 eV.", "The polarisations' onsets lie close together: their spread, from where one reaches 1 per μm to where all do, is 0.01 eV.", "Up to 10 eV, the mean ε₂, smoothed by 0.1 eV, has peaks of 4.8 at 4.1 eV, 5.4 at 5.4 eV and 3.4 at 7.8 eV.", "The mean index rises by 0.1053 from 656 to 486 nm, for an Abbe number of 9.4, which doesn't count, since the crystal absorbs at or near those wavelengths.", "Sunlight (AM1.5G) offers 4.4 mA/cm² above the band gap of 2.66 eV, of which a film 500 nm thick on a mirror, with no reflection at its front, absorbs 1.6. With only the radiative loss of a perfect absorber with that gap, a film's efficiency would be 3.5%.", "Spin–orbit coupling, which is left out, narrows the least direct gap by 0.15 eV, and may move the onsets by as much."]}, "run_times": {"this_property": ["HSE06 single point with band energies (6 atoms, 32 k-points, bands at 1 k-point): 28 s on 16 vCPUs (Intel Xeon).", "r²SCAN+rVV10 single point with independent-particle optics (6 atoms, 64 k-points, 83 bands, k·p interpolation between the k-points): 99 s on 4 vCPUs (Intel Xeon).", "r²SCAN+rVV10 single point with independent-particle optics (6 atoms, 64 k-points, 1 k-point for the optics, 16 empty bands): 49 s on 4 vCPUs (Intel Xeon).", "Together these used 17 vCPU-minutes."]}}